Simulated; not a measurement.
{"material": "amorphous SiO₂/largely crystalline HfO₂ with an oxide layer of 75% Sc and 25% Gd", "family": "dipole layers between amorphous silica and largely crystalline hafnia", "design": {"dopant": "Sc", "codopant": "Gd", "share": 25}, "added_cations_1e14_per_cm2": {"Gd": 1.81, "Sc": 5.44}, "method": "Learned potentials made this structure. NEP89 quenched the two films, and PET-MAD relaxed them, and then, with every mass set to 25 u, melted the middle of the stack at 5000 K, held it at 3200 K for 4.5 ps, cooled it to 1400 K in 9 ps and then to 100 K, and relaxed it. r²SCAN in VASP at 420 eV (PAW, Γ point, dipole correction) then relaxed it for up to 12 steps, towards 0.12 eV/Å. Atoms tagged 0 stayed where the potentials put them, and those tagged 2 moved as one body. A threshold shift is the vacuum step of a blank, which is the same stack with a layer of HfO₂, less this stack's. The learned potential is poor for open 4f shells, so it melted Y in place of Gd, and only the DFT relaxation tells the two apart. There Gd is trivalent, with its 4f electrons held in the core, so their levels are left out of the gap. Our DFT code has no PAW file of Eu, Gd or Yb with 4f in the core, so VASP calculated these cells. The undoped ones are our DFT code's.", "check_against_measurements": "This method missed its check: for six elements, differences between mean shifts were 0.32 V off, where 0.25 was allowed and predicting no change gives 0.44. That supports a large change's direction, and not its size. The other quantities are unchecked. Measured with Gd alone, in other stacks: about −0.35 V from a cap of unknown dose, though +0.11 V without the gate's silicon overlayer (Caraveo-Frescas et al., Applied Physics Letters, 2012). Measured with Sc alone, in other stacks: −0.05 V for a whole film of its oxide, with fixed charge taken out (Adachi et al., ECS Transactions 11(4), 157, 2007).", "limits": "There is no silicon channel, gate metal or fixed charge, and the layer was put at the interface by hand. The potentials have no explicit long-range electrostatics. PET-MAD's energies favour large dipoles more than r²SCAN's do, so it probably exaggerates differences between layers. The slab's free faces can set its gap. The melt's height is fixed by an assumed volume for each oxide, which the added thickness mostly repeats.", "note": "This is one small glass. Its step scatters from glass to glass by 0.6 to 1.2 V, depending on the layer, so only the mean of many is a prediction. A state's shares are of its weight inside VASP's PAW spheres, and another division would give other shares.", "zero_of_the_shifts": "The blank only adds HfO₂ to HfO₂, which should shift nothing, yet its vacuum step lies 0.26 ± 0.05 V from that of the stack with no layer, for an unknown cause. So the zero of these shifts is unsure by about that much, and those from the blank were mostly more negative than the measured ones.", "threshold_shift_of_all_cells_V": {"mean": -0.302, "standard_error": 0.073, "cells": 128, "mean_from_the_stack_with_no_layer": -0.037}, "r2SCAN": {"vacuum_step_hafnia_less_silica_eV": -0.602, "slab_gap_eV": 4.304, "highest_filled_state_shares": {"O": 0.94, "Si": 0.0, "Hf": 0.05, "Sc": 0.01, "Gd": 0.0}, "lowest_empty_state_shares": {"O": 0.1, "Si": 0.02, "Hf": 0.05, "Sc": 0.73, "Gd": 0.1}, "threshold_shift_V": -0.414, "largest_force_left_eV_per_angstrom": 0.283, "dopants": {"Gd": {"effective_coordination_number": 4.8, "oxygen_bond_angstrom": 2.293, "share_of_its_oxygens_on_Si": 0.56, "share_of_its_oxygens_on_Hf": 0.22}, "Sc": {"effective_coordination_number": 4.66, "oxygen_bond_angstrom": 2.051, "share_of_its_oxygens_on_Si": 0.42, "share_of_its_oxygens_on_Hf": 0.58}}, "Si_O_Si_bridges": 41, "oxygens_on_one_Si": 14, "O_O_bonds": 0}, "structure_from_the_learned_potentials": {"cell_angstrom": [10.5, 10.5, 29.0], "elements": "O Si O O O Si Si Si Si O O Si O O O O Si O O O O O O Si O Si O O O O O Si O O O O Si O O Si O O Si O Si Si O O O Si Si Si Si O Si Si O Si O O O Si Si O O O O O O O O O O Hf O O O Hf Hf Hf O O O Hf O O O O Hf Hf Hf Hf O Hf Hf O O O O O Hf Hf O O O Hf Hf Hf O O O O O O O Hf O O O O O O O Hf O O Hf Hf Hf O O Hf O O O O Hf O O O O O O Hf Sc O O O O Gd O O Sc O O Sc O Sc Sc O O Gd Sc O", "tags": "10011101111111000001100011010111011110101011100001010001110100000111000122221112212121111111212211222121222122221112111221121212211122112211221211111111111111111111", "positions_angstrom": [[3.028, 8.722, 11.747], [4.524, 10.298, 5.965], [1.972, 4.996, 6.511], [2.889, 10.393, 9.618], [2.28, 5.555, 10.976], [2.706, 1.704, 11.853], [3.104, 3.962, 7.081], [9.669, 6.881, 12.253], [5.348, 10.371, 11.525], [0.832, 8.774, 10.328], [9.01, 5.567, 12.891], [0.388, 5.412, 16.647], [2.383, 2.169, 13.335], [7.648, 2.553, 9.94], [4.598, 0.019, 7.603], [3.506, 0.895, 5.302], [0.924, 6.164, 6.976], [7.426, 4.479, 6.358], [9.435, 8.549, 8.675], [6.423, 2.662, 15.092], [6.654, 0.766, 11.412], [1.912, 10.171, 6.907], [0.801, 6.593, 8.546], [9.848, 1.529, 6.309], [8.102, 10.436, 14.103], [9.005, 4.886, 14.356], [3.828, 8.836, 5.741], [8.97, 1.619, 12.173], [4.62, 3.964, 6.414], [0.736, 7.061, 12.725], [4.651, 4.656, 10.844], [10.484, 7.64, 9.505], [3.237, 8.404, 8.26], [5.918, 4.157, 13.044], [5.771, 6.693, 12.277], [3.054, 6.322, 13.55], [2.121, 9.639, 10.822], [7.57, 10.186, 7.558], [4.85, 4.856, 15.418], [2.565, 8.672, 6.785], [8.996, 8.183, 12.975], [9.697, 3.078, 6.716], [6.099, 4.175, 14.668], [5.623, 9.405, 12.793], [5.858, 5.175, 11.789], [2.15, 1.126, 6.185], [9.974, 0.565, 7.622], [9.91, 5.659, 6.592], [6.497, 2.114, 6.945], [3.198, 4.392, 10.218], [7.138, 0.727, 6.375], [8.04, 1.342, 10.89], [8.919, 4.444, 7.064], [8.658, 4.427, 8.683], [4.135, 9.626, 8.888], [7.365, 4.081, 9.559], [5.243, 9.529, 10.069], [1.856, 5.829, 12.549], [6.092, 4.233, 8.56], [1.511, 0.476, 11.617], [2.488, 2.455, 7.081], [8.942, 10.105, 8.441], [6.124, 3.7, 7.017], [1.508, 7.546, 6.302], [8.492, 1.073, 5.53], [7.18, 4.997, 10.85], [8.788, 0.178, 9.978], [9.645, 6.836, 10.641], [3.309, 4.565, 8.546], [6.03, 0.002, 5.429], [0.724, 1.404, 5.452], [2.684, 2.899, 10.71], [3.596, 2.594, 21.88], [5.346, 3.71, 22.161], [0.099, 5.12, 21.679], [5.339, 5.081, 23.63], [1.768, 9.184, 19.97], [7.042, 0.142, 19.572], [7.102, 5.334, 19.509], [7.099, 1.127, 23.271], [7.096, 10.37, 21.689], [8.784, 1.22, 19.794], [1.845, 10.331, 23.643], [3.646, 0.134, 19.581], [7.093, 7.844, 21.872], [4.93, 7.733, 14.981], [0.129, 1.66, 18.266], [5.298, 6.501, 19.796], [5.354, 7.964, 18.427], [1.94, 8.058, 18.163], [0.063, 5.334, 19.593], [2.068, 2.59, 18.227], [3.584, 5.121, 21.68], [8.662, 2.565, 18.225], [8.849, 3.709, 22.164], [8.842, 5.084, 23.631], [0.291, 9.473, 17.782], [7.132, 3.982, 18.075], [8.851, 10.331, 23.641], [5.346, 10.332, 23.644], [5.343, 8.962, 22.171], [3.602, 5.309, 19.523], [3.593, 10.37, 21.687], [1.946, 7.774, 16.048], [0.098, 2.594, 21.882], [3.589, 6.372, 23.265], [1.846, 3.711, 22.168], [0.117, 0.119, 19.612], [0.098, 10.372, 21.683], [0.092, 7.846, 21.875], [5.35, 2.274, 23.691], [1.838, 7.524, 23.695], [10.405, 4.264, 17.712], [5.352, 4.01, 20.04], [6.973, 1.482, 18.058], [3.597, 1.125, 23.271], [6.971, 9.258, 18.037], [8.942, 3.966, 19.977], [3.696, 1.448, 18.009], [1.849, 2.274, 23.698], [5.344, 7.522, 23.693], [9.6, 3.391, 14.43], [8.997, 1.65, 16.342], [7.091, 6.374, 23.26], [3.649, 9.183, 18.109], [7.089, 5.12, 21.675], [3.581, 6.377, 15.645], [8.844, 8.962, 22.167], [0.098, 1.123, 23.271], [7.011, 6.776, 17.955], [1.75, 3.969, 19.933], [8.629, 8.013, 18.104], [7.1, 2.595, 21.877], [8.839, 7.524, 23.692], [5.355, 9.187, 20.054], [1.856, 6.497, 19.513], [1.842, 8.962, 22.168], [3.592, 7.845, 21.881], [5.333, 1.233, 19.942], [1.93, 1.218, 19.812], [1.843, 5.082, 23.642], [8.847, 2.275, 23.698], [8.907, 6.506, 19.568], [0.092, 6.376, 23.265], [1.362, 3.271, 14.554], [9.951, 5.823, 15.353], [3.614, 3.967, 18.086], [0.339, 9.98, 14.693], [7.494, 5.058, 14.92], [9.929, 10.253, 12.746], [4.121, 0.906, 11.762], [8.764, 8.248, 16.052], [4.341, 7.84, 12.955], [0.162, 6.736, 17.619], [3.758, 6.691, 17.714], [0.11, 8.111, 15.269], [1.808, 4.995, 15.996], [8.105, 1.845, 14.563], [5.356, 2.683, 18.443], [1.554, 2.119, 16.239], [1.153, 4.554, 13.127], [7.171, 8.576, 14.37], [0.201, 0.669, 16.404], [8.911, 9.193, 19.861]]}, "structure_after_r2SCAN": {"cell_angstrom": [10.5, 10.5, 29.0], "elements": "O Si O O O Si Si Si Si O O Si O O O O Si O O O O O O Si O Si O O O O O Si O O O O Si O O Si O O Si O Si Si O O O Si Si Si Si O Si Si O Si O O O Si Si O O O O O O O O O O Hf O O O Hf Hf Hf O O O Hf O O O O Hf Hf Hf Hf O Hf Hf O O O O O Hf Hf O O O Hf Hf Hf O O O O O O O Hf O O O O O O O Hf O O Hf Hf Hf O O Hf O O O O Hf O O O O O O Hf Sc O O O O Gd O O Sc O O Sc O Sc Sc O O Gd Sc O", "tags": "10011101111111000001100011010111011110101011100001010001110100000111000122221112212121111111212211222121222122221112111221121212211122112211221211111111111111111111", "positions_angstrom": [[2.955, 8.676, 11.738], [4.524, 10.298, 5.965], [1.972, 4.996, 6.511], [2.859, 10.36, 9.595], [2.138, 5.464, 10.866], [2.793, 1.672, 11.788], [3.104, 3.962, 7.081], [9.577, 6.596, 12.136], [5.362, 10.266, 11.503], [0.753, 8.767, 10.393], [8.978, 5.226, 12.695], [0.331, 5.044, 16.427], [2.671, 2.152, 13.287], [7.608, 2.615, 10.074], [4.598, 0.019, 7.603], [3.506, 0.895, 5.302], [0.924, 6.164, 6.976], [7.426, 4.479, 6.358], [9.435, 8.549, 8.675], [6.4, 2.351, 14.823], [6.691, 0.628, 11.394], [1.912, 10.171, 6.907], [0.801, 6.593, 8.546], [9.848, 1.529, 6.309], [8.073, 10.098, 13.875], [8.975, 4.577, 14.183], [3.828, 8.836, 5.741], [8.962, 1.497, 12.194], [4.62, 3.964, 6.414], [0.625, 6.825, 12.706], [4.583, 4.832, 10.827], [10.47, 7.616, 9.498], [3.237, 8.404, 8.26], [5.942, 3.97, 12.826], [5.81, 6.626, 12.447], [3.012, 6.091, 13.379], [2.092, 9.64, 10.824], [7.57, 10.186, 7.558], [4.82, 4.532, 15.187], [2.565, 8.672, 6.785], [8.849, 7.859, 12.822], [9.697, 3.078, 6.716], [6.086, 3.876, 14.457], [5.535, 9.29, 12.768], [5.849, 5.179, 11.764], [2.15, 1.126, 6.185], [9.974, 0.565, 7.622], [9.91, 5.659, 6.592], [6.497, 2.114, 6.945], [3.184, 4.387, 10.185], [7.138, 0.727, 6.375], [8.023, 1.324, 10.901], [8.919, 4.444, 7.064], [8.658, 4.427, 8.683], [4.135, 9.626, 8.888], [7.36, 4.118, 9.566], [5.24, 9.437, 10.044], [1.761, 5.606, 12.452], [6.092, 4.233, 8.56], [1.537, 0.502, 11.592], [2.488, 2.455, 7.081], [8.942, 10.105, 8.441], [6.124, 3.7, 7.017], [1.508, 7.546, 6.302], [8.492, 1.073, 5.53], [7.133, 5.146, 10.758], [8.799, 0.204, 9.956], [9.636, 6.701, 10.535], [3.309, 4.565, 8.546], [6.03, 0.002, 5.429], [0.724, 1.404, 5.452], [2.774, 2.864, 10.645], [3.606, 2.02, 21.547], [5.356, 3.137, 21.829], [0.109, 4.547, 21.347], [5.349, 4.508, 23.298], [1.768, 8.64, 19.688], [7.054, -0.403, 19.248], [7.081, 4.793, 19.2], [7.109, 0.554, 22.938], [7.106, 9.797, 21.356], [8.795, 0.656, 19.488], [1.855, 9.758, 23.31], [3.677, -0.399, 19.273], [7.103, 7.271, 21.539], [4.815, 7.466, 14.964], [0.146, 1.221, 18.026], [5.291, 5.95, 19.467], [5.342, 7.431, 18.12], [1.928, 7.564, 17.939], [0.051, 4.815, 19.314], [2.105, 2.063, 17.96], [3.594, 4.548, 21.347], [8.675, 2.051, 17.967], [8.859, 3.136, 21.832], [8.852, 4.51, 23.299], [0.388, 9.063, 17.489], [7.151, 3.456, 17.769], [8.861, 9.758, 23.308], [5.356, 9.759, 23.312], [5.353, 8.389, 21.839], [3.594, 4.773, 19.222], [3.603, 9.796, 21.355], [1.902, 7.345, 15.81], [0.108, 2.021, 21.549], [3.599, 5.799, 22.932], [1.856, 3.138, 21.835], [0.138, -0.372, 19.306], [0.108, 9.798, 21.351], [0.102, 7.272, 21.542], [5.36, 1.701, 23.358], [1.848, 6.951, 23.362], [10.322, 3.844, 17.406], [5.358, 3.464, 19.72], [7.004, 0.941, 17.753], [3.607, 0.551, 22.938], [6.948, 8.715, 17.713], [8.952, 3.411, 19.677], [3.708, 0.906, 17.698], [1.859, 1.7, 23.365], [5.354, 6.948, 23.36], [9.581, 3.102, 14.333], [9.023, 1.213, 16.085], [7.101, 5.801, 22.928], [3.65, 8.653, 17.834], [7.099, 4.547, 21.343], [3.513, 5.988, 15.454], [8.854, 8.389, 21.835], [0.108, 0.55, 22.939], [6.999, 6.239, 17.652], [1.746, 3.424, 19.613], [8.607, 7.462, 17.837], [7.11, 2.022, 21.544], [8.849, 6.951, 23.359], [5.376, 8.634, 19.736], [1.839, 5.949, 19.242], [1.852, 8.389, 21.835], [3.602, 7.272, 21.548], [5.355, 0.678, 19.62], [1.96, 0.664, 19.507], [1.853, 4.509, 23.309], [8.857, 1.701, 23.365], [8.87, 5.943, 19.282], [0.102, 5.803, 22.932], [1.348, 2.995, 14.415], [9.937, 5.53, 15.132], [3.616, 3.448, 17.779], [0.342, 9.643, 14.375], [7.467, 4.769, 14.746], [9.816, 9.935, 12.492], [4.172, 0.837, 11.628], [8.804, 7.868, 15.827], [4.235, 7.753, 12.97], [0.121, 6.329, 17.435], [3.693, 6.182, 17.484], [0.126, 7.761, 14.972], [1.765, 4.631, 15.788], [8.1, 1.514, 14.341], [5.371, 2.137, 18.107], [1.557, 1.719, 15.99], [1.062, 4.304, 12.967], [7.106, 8.232, 14.282], [0.23, 0.237, 16.139], [8.925, 8.642, 19.523]]}, "run_times": ["melt and quench of 2 cells with the learned potential PET-MAD, 64 runs (164 atoms): 2,049 to 6,253 s each on 4 vCPUs (AMD EPYC, Intel Xeon).", "r²SCAN relaxation in VASP, 128 runs (164 atoms): 1,185 to 4,456 s each on 16 vCPUs (AMD EPYC, Intel Xeon).", "HSE06 single point in VASP, 4 runs (164 atoms): 1,251 to 1,996 s each on 16 vCPUs (AMD EPYC, Intel Xeon)."]}